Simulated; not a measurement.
{"formula": "Hg2SeS", "space_group": "P3m1", "property": "surface energy and work function", "of": {"face": "(1 0 -1 0)", "terminations": ["HgSe, with HgS at 1.23 Å beneath it as cut", "HgS, with HgSe at 1.23 Å beneath it as cut"]}, "method": {"name": "r²SCAN+rVV10 on a slab", "program": "dft", "known_error": "In our r²SCAN tests, work functions were 0.2 eV too low on average and up to 0.7 (37 faces of 16 crystals), and five elements' mean surface energies within 21% of measurement; compounds' are untested."}, "notes": ["The surface stress is rough: in our test on one face of a metal, it went from 0.8 to 1.9 N/m with the mesh and the thickness.", "The cut breaks 3.4 Hg–S (2.58 Å) and 3.4 Hg–Se (2.64 Å) bonds per nm², for the two new faces together.", "The slab's two sides differ, so its energy and stress are their means, and any pair of numbers is in the order of the terminations.", "The slab is bare and stoichiometric. A learned potential (PET-OMat) chose its cut and starting positions, from which r²SCAN+rVV10 relaxed it, with its middle held. A reconstruction may have been missed, and no other thickness was tried.", "The values leave out spin–orbit coupling."], "caution": "Some of these results are doubtful; see the notes after them.", "structure": {"cell": {"a": 4.251, "c": 6.971}, "sites": [["Hg", "1a", 0, 0, 0], ["Hg", "1b", "1/3", "2/3", 0.4777], ["Se", "1a", 0, 0, 0.6174], ["S", "1b", "1/3", "2/3", 0.1117]], "relaxed_in": "r²SCAN+rVV10", "starting_structure": "a calculated one from the Alexandria database", "slab": {"atoms": 16, "thickness_A": 14.7, "surface_cell": {"a": 4.25, "b": 6.97, "gamma": 90.0}}}, "values": {"mean_surface_energy_J_per_m2": 0.29, "work_function_eV": null, "mean_tensile_surface_stress_averaged_over_directions_N_per_m": 0.1, "outer_atoms_move_out_from_slab_middle_A": [{"Hg": -0.66, "Se": 0.29}, {"Hg": -0.58, "S": 0.07}]}, "ground_state": {"method": "r²SCAN+rVV10", "program": "dft", "energy_above_hull_meV_per_atom": 43, "magnetic_order": "none"}, "notes_on_the_results": {"notes": ["The crystal has next to no gap, but the slab has one of 0.34 eV, and its Fermi level is taken at the middle of that. So its levels are unreliable, and aren't given as values.", "The atoms of so soft a crystal can stay where the learned potential left them, with forces under the limit, so the outer atoms' moves are unsure.", "Another cut of this face, which the learned potential puts about as low or lower, wasn't calculated to the end or failed a check.", "The remaining notes are on the crystal's structure and ground state.", "Another structure of this formula, one from the Materials Project in space group P-4m2, lies 5 meV per atom below the crystal.", "The ground state's bands, in r²SCAN+rVV10, touch or overlap only slightly, and that functional can close a real gap."]}, "run_times": {"this_property": ["The learned potential PET-OMat, first guess at the structure, which DFT may not use (4 atoms): 9 s on 4 vCPUs (AMD EPYC).", "The learned potential PET-OMat, screening and relaxations of candidate slabs, 3 runs (at most 112 atoms): from 21 s (1 face) to 4.5 min (12 faces) on 16 vCPUs (AMD EPYC), summing to 5.3 min.", "r²SCAN+rVV10 relaxation in a fixed cell, 4 runs (cell with vacuum): from 5 s (8 atoms, 81 k-points, 4 steps) to 3.4 min (32 atoms, 30 k-points, 8 steps) on 16 vCPUs, summing to 5.5 min.", "r²SCAN+rVV10 single point, 4 runs: from 25 s (8 atoms, 1,008 k-points) to 98 s (32 atoms, 56 k-points, cell with vacuum) on 16 vCPUs, summing to 3.5 min.", "r²SCAN+rVV10 single point, 4 runs: from 11 s (8 atoms, 169 k-points, cell with vacuum) to 62 s (4 atoms, 1,872 k-points) on 4 vCPUs (AMD EPYC), summing to 2.5 min.", "r²SCAN+rVV10 single point with band energies, 2 runs (cell with vacuum): 21 s (16 atoms, 104 k-points, bands at 26 k-points) and 55 s (28 atoms, 64 k-points, bands at 20 k-points) on 16 vCPUs (AMD EPYC).", "Together these used 4.3 vCPU-hours.", "These runs were for 4 cuts of its faces together."]}}